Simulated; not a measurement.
{"formula": "Cs2TiO(P2O7)", "space_group": "P2_12_12_1", "property": "electric field gradients and quadrupole couplings", "method": {"name": "r²SCAN", "program": "dft", "known_error": "In our tests on 74 crystals, 83 quadrupole couplings of various elements lay typically 10% from the measured ones, and within 25% four times in five, though small ones can be far off."}, "notes": ["The gradients are for atoms at rest. Vzz is the tensor's principal value of largest size. A coupling is the size of eQVzz/h, for the isotope's tabulated quadrupole moment Q (Stone, IAEA, INDC(NDS)-0833, 2021). A site's number counts its element's sites in the structure's order.", "The remaining notes are on the crystal's structure and ground state.", "In a wide-gap oxide of Ti, V, Nb, Ta, Mo or W, the gap in r²SCAN is typically 0 to 15% below the measured edge of absorption, by our tests."], "caution": "Some of these results are doubtful; see the notes after them.", "values": {"sites": {"Cs1": {"Vzz_1e21_V_per_m2": -6.07, "asymmetry": 0.23, "isotope": "133Cs", "quadrupole_coupling_size_MHz": 0.503, "highest_NQR_line_MHz": 0.107}, "Cs2": {"Vzz_1e21_V_per_m2": -3.41, "asymmetry": 0.5, "isotope": "133Cs", "quadrupole_coupling_size_MHz": 0.283, "highest_NQR_line_MHz": 0.059}, "Ti": {"Vzz_1e21_V_per_m2": 0.94, "asymmetry": 0.81, "Vzz_axis": "at 63° to its shortest bond (to O)", "isotope": "49Ti", "quadrupole_coupling_size_MHz": 5.63, "highest_NQR_line_MHz": 1.12}, "P1": {"Vzz_1e21_V_per_m2": 5.61, "asymmetry": 0.83}, "P2": {"Vzz_1e21_V_per_m2": 5.96, "asymmetry": 0.77}, "O1": {"Vzz_1e21_V_per_m2": 7.58, "asymmetry": 0.13, "isotope": "17O", "quadrupole_coupling_size_MHz": 4.69, "highest_NQR_line_MHz": 1.4}, "O2": {"Vzz_1e21_V_per_m2": 9.57, "asymmetry": 0.07, "isotope": "17O", "quadrupole_coupling_size_MHz": 5.92, "highest_NQR_line_MHz": 1.77}, "O3": {"Vzz_1e21_V_per_m2": 7.64, "asymmetry": 0.11, "isotope": "17O", "quadrupole_coupling_size_MHz": 4.73, "highest_NQR_line_MHz": 1.42}, "O4": {"Vzz_1e21_V_per_m2": 9.06, "asymmetry": 0.21, "isotope": "17O", "quadrupole_coupling_size_MHz": 5.61, "highest_NQR_line_MHz": 1.67}, "O5": {"Vzz_1e21_V_per_m2": 8.88, "asymmetry": 0.31, "isotope": "17O", "quadrupole_coupling_size_MHz": 5.5, "highest_NQR_line_MHz": 1.62}, "O6": {"Vzz_1e21_V_per_m2": 9.18, "asymmetry": 0.22, "isotope": "17O", "quadrupole_coupling_size_MHz": 5.69, "highest_NQR_line_MHz": 1.69}, "O7": {"Vzz_1e21_V_per_m2": -1.32, "asymmetry": 0.46, "isotope": "17O", "quadrupole_coupling_size_MHz": 0.818, "highest_NQR_line_MHz": 0.236}, "O8": {"Vzz_1e21_V_per_m2": 12.4, "asymmetry": 0.57, "isotope": "17O", "quadrupole_coupling_size_MHz": 7.69, "highest_NQR_line_MHz": 2.19}}}, "structure": {"cell": {"a": 7.249, "b": 9.374, "c": 13.756}, "sites": [["Cs", "4a", 0.2252, 0.113, 0.4167], ["Cs", "4a", 0.2309, 0.6574, 0.5989], ["Ti", "4a", 0.2479, 0.7526, 0.1991], ["P", "4a", 0.0192, 0.5284, 0.3436], ["P", "4a", 0.0798, 0.4967, 0.8386], ["O", "4a", 0.0267, 0.4219, 0.9297], ["O", "4a", 0.0262, 0.1335, 0.6844], ["O", "4a", 0.0449, 0.0581, 0.0558], ["O", "4a", 0.0601, 0.6648, 0.2852], ["O", "4a", 0.0833, 0.4012, 0.7476], ["O", "4a", 0.1078, 0.9326, 0.2175], ["O", "4a", 0.1919, 0.6954, 0.0897], ["O", "4a", 0.2113, 0.4404, 0.3467]], "relaxed_in": "r²SCAN", "starting_structure": "a measured one from the Crystallography Open Database"}, "ground_state": {"method": "r²SCAN", "program": "dft", "energy_above_hull_meV_per_atom": 5, "magnetic_order": "none"}, "notes_on_the_results": {"notes": ["Where the asymmetry is near 1, Vzz's sign and axis say little."]}, "run_times": {"this_property": ["r²SCAN single point with electric field gradients (52 atoms, 48 k-points): 61 s on 16 vCPUs (Intel Xeon)."]}}